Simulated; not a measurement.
{"formula": "In2S3", "space_group": "R-3c", "property": "point defect", "of": {"defect": "Cl on S's site"}, "method": {"name": "HSE06 supercell at one k-point, with the atoms held where r²SCAN left them after a search in PBEsol, and corrected for its size", "program": "VASP 6.6.1, with our DFT code for the band gap and the permittivities, and pydefect 0.10.1 for the correction", "known_error": "Twenty donors' levels were 0.13 eV from measured ones on average, but the eight deeper than 0.1 eV were 0.3 off and the worst 1.2."}, "notes": ["Charges from +1 to −1 were calculated, in a supercell of 50 atoms whose images lie 9.6 Å apart. There, at one mean-value k-point, away from Γ, VASP relaxed eight defect structures with PBEsol, and then, with r²SCAN, the best at each charge that the defect held. A relaxation stops, often at its first step in the second functional, once it is predicted to gain under 4 meV more in the first or 8 meV in the second, and that gain is counted. One that runs out of steps may have up to 50 meV left. The size correction (after Kumagai and Oba) uses a static permittivity of 17 to 22 by axis.", "Only the nearest neighbours are listed, so longer bonds may be left out.", "A shallow level's depth isn't the hybrid's own, since the model takes its mass and permittivity from the study in r²SCAN.", "The remaining notes are on the crystal's structure and ground state.", "The measured crystal that matches it was made under high pressure, and may be only metastable at normal pressure.", "A real form can lie above another if it is made at high pressure or temperature. DFT can also misrank two forms, as r²SCAN puts rutile above anatase, and hcp Co above bcc."], "caution": "Some of these results are doubtful; see the notes after them.", "structure": {"cell": {"a": 6.6, "c": 17.729}, "sites": [["In", "12c", 0, 0, 0.1456], ["S", "18e", 0.2996, 0, 0.25]], "relaxed_in": "r²SCAN", "starting_structure": "a measured one from the Crystallography Open Database"}, "values": {"host_band_gap_eV": 1.39, "stable_charges": [1, 0], "further_charges_may_be_stable": true, "transition_levels": [{"charges": "+1/0", "above_valence_band_eV": 1.39, "below_conduction_band_eV": 0.0, "kind": "shallow donor"}]}, "ground_state": {"method": "r²SCAN", "program": "our DFT code", "energy_above_hull_meV_per_atom": 21, "magnetic_order": "none"}, "notes_on_the_results": {"notes": ["VASP then ran HSE06 on two of the defect's structures and on the perfect cell, with the atoms held. Those are the states that were stable in r²SCAN or might become so, and the hybrid hasn't tested any other charge. The valence-band top is the perfect cell's highest level, moved by r²SCAN's step from its k-point to the true top, and the gap of 1.4 eV is HSE06's by our DFT code.", "As the Fermi level rises through the gap, the defect's charge goes from +1 to 0. (+1/0) is shallow: no deeper state of its electron was found, and a hydrogen-like model with a calculated band mass of 0.12 free-electron masses binds it by under 0.01 eV. No negative state was found to be stable in the gap.", "Counting from the valence-band top, the study from r²SCAN's energies, in the same gap, has (+1/0) shallow, under 0.01 eV from the conduction-band bottom by a hydrogen-like model.", "At a charge of +1, it has 4 In at 2.69 to 2.97 Å, where S had 4 In at 2.57 to 2.71 Å.", "In HSE06 some of the charge is in a band at a charge of 0, so that state is left out.", "At a charge of −1 the extra electrons spread widely from each of the search's usual starting structures that settled in PBEsol, whose conduction band lies too low. So four distorted starting structures were relaxed again at a k-point where that band lies 0.32 eV higher. None gave a settled structure with those electrons localised in the gap. A DX centre isn't ruled out.", "These further numbers aren't settled. A state at a charge of 0 isn't counted, since some of the charge is in a band. If it is counted, then by HSE06's own states, at +1 and 0, (+1/0) lies 1.16 eV inside the conduction band. The energy of so spread an electron depends on the cell. At its one k-point, the perfect crystal's lowest empty level lies 1.40 eV above the conduction-band bottom, and the electron gains up to 0.12 eV by exchange with itself.", "The remaining notes are on the crystal's structure and ground state.", "The crystal lies 21 meV per atom above another structure of this formula, a measured one (COD 4000813) in space group I4_1/amd.", "At its size, the gap in r²SCAN is typically 20 to 40% too narrow, by our tests, and can be under half the real one."]}, "run_times": {"this_property": ["Our DFT code, r²SCAN single point (10 atoms, 50 k-points): 3 s on 4 vCPUs (AMD EPYC 9R45).", "Our DFT code, HSE06 single point with band energies (10 atoms, 4×4×4 k-mesh, bands at 2 k-points): 26 s on 16 vCPUs (AMD EPYC).", "Our DFT code, r²SCAN single point with band energies (10 atoms, 108 k-points, bands at 4 k-points): 4 s on 4 vCPUs (AMD EPYC 9R45).", "Our DFT code, r²SCAN DFPT Γ-point phonons, permittivity and Born charges with their ground state (10 atoms, 100 k-points, 8×8×8 k-mesh for the density and further k-points of its own for the field's response): 2.5 min on 4 vCPUs (Intel Xeon 6975P-C).", "pydefect, finite-size charge corrections, 11 runs: 2 to 3 s each on 4 vCPUs, summing to 28 s.", "Its runs, timed or not, include those on the perfect crystal, and the semilocal search for the defect's structures."]}}